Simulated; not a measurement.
{"formula": "C7H5ClO2Ru", "space_group": "P2_1/c", "property": "Mössbauer parameters", "of": {"nucleus": "99Ru"}, "method": {"name": "r²SCAN+rVV10", "program": "dft", "known_error": "In our tests its isomer shifts missed 11 measured ones by 0.06 mm/s on average, of a range of 1.9."}, "notes": ["The parameters are for atoms at rest. Velocities are for the γ ray of 89.4 keV. The coupling is eQVzz, for the excited level's tabulated quadrupole moment Q of +231 mb (Stone, IAEA, INDC(NDS)-0833, 2021).", "The isomer shift is against Ru metal, from the density at the nucleus by a straight line that is fitted to the measured shifts of 11 sites. Four of those are complex ions, which we calculated in salts of our own choice. We haven't compared this nucleus's calculated couplings with measured ones.", "The remaining notes are on the crystal's structure and ground state.", "In a crystal of molecules, the gap in r²SCAN+rVV10 was typically 35 to 45% narrower than by G₀W₀ in our tests."], "values": {"sites": {"Ru": {"isomer_shift_mm_per_s": -0.26, "quadrupole_coupling_mm_per_s": 0.89, "Vzz_1e21_V_per_m2": 11.5, "asymmetry": 0.74, "Vzz_axis": "at 65° to its shortest bond (to C)"}}}, "structure": {"cell": {"a": 6.449, "b": 10.377, "c": 11.846, "beta": 97.42}, "sites": [["Ru", "4e", 0.058, 0.2403, 0.4167], ["H", "4e", 0.1174, 0.6817, 0.3798], ["H", "4e", 0.2064, 0.574, 0.9504], ["H", "4e", 0.1867, 0.5258, 0.5637], ["H", "4e", 0.312, 0.6716, 0.7463], ["H", "4e", 0.3153, 0.5808, 0.1777], ["C", "4e", 0.1694, 0.7118, 0.4662], ["C", "4e", 0.2158, 0.6585, 0.0043], ["C", "4e", 0.2048, 0.6293, 0.563], ["C", "4e", 0.2258, 0.1285, 0.8702], ["C", "4e", 0.2698, 0.7069, 0.6609], ["C", "4e", 0.2772, 0.663, 0.1233], ["C", "4e", 0.2648, 0.1902, 0.5333], ["O", "4e", 0.3244, 0.0428, 0.8466], ["O", "4e", 0.3804, 0.1594, 0.6105], ["Cl", "4e", 0.1745, 0.089, 0.2831]], "relaxed_in": "r²SCAN+rVV10", "starting_structure": "a measured one from the Crystallography Open Database"}, "ground_state": {"method": "r²SCAN+rVV10", "program": "dft", "energy_above_hull_meV_per_atom": 228, "magnetic_order": "none"}, "notes_on_the_results": {"notes": ["By Löwdin's projections, Ru's d orbitals hold 6.97 electrons, and dxy + dx²−y² − (dxz + dyz)/2 − dz² is +0.26, with z along the axis of Vzz. These counts move charge from anions to cations, so they compare only between sites with like neighbours, and to about 0.03 electron. A positive imbalance makes Vzz more positive, but uneven p orbitals, which aren't counted, often outweigh it.", "The remaining notes are on the crystal's structure and ground state.", "Its volume ends 8% smaller than in the measured structure from which it began. The calculation leaves out thermal and zero-point expansion."]}, "run_times": {"this_property": ["r²SCAN+rVV10 single point with electric field gradients (64 atoms, 54 k-points): 16 s on 16 vCPUs (AMD EPYC).", "r²SCAN+rVV10 single point (64 atoms, 54 k-points): 27 s on 16 vCPUs (AMD EPYC).", "Together these used 11 vCPU-minutes."]}}